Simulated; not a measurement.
{"formula": "Pd4Pt3Zn2", "space_group": "C2/m", "property": "electric field gradients and quadrupole couplings", "method": {"name": "r²SCAN", "program": "our DFT code", "known_error": "These runs use's own PAW data, which differ from the ground state's."}, "notes": ["The gradients are for atoms at rest. Vzz is the tensor's principal value of largest size. A coupling is the size of eQVzz/h, for the isotope's tabulated quadrupole moment Q (Stone, IAEA, INDC(NDS)-0833, 2021). A site's number counts its element's sites in the structure's order.", "Spin–orbit coupling is left out, which can move the gradients at and beside Pt. In our tests it moved some heavy elements' by next to nothing, and Bi's in Bi₂Se₃ by over half."], "caution": "Some of these results are doubtful; see the notes after them.", "structure": {"cell": {"a": 11.808, "b": 3.935, "c": 6.003, "beta": 108.97}, "sites": [["Pd", "4i", 0.2233, 0, 0.3232], ["Pd", "4i", 0.445, 0, 0.6684], ["Pt", "2a", 0, 0, 0], ["Pt", "4i", 0.1165, 0, 0.6814], ["Zn", "4i", 0.338, 0, 0.9967]], "relaxed_in": "r²SCAN", "starting_structure": "a calculated one from the Alexandria database"}, "values": {"sites": {"Pd1": {"Vzz_1e21_V_per_m2": -1.81, "asymmetry": 0.75, "isotope": "105Pd", "quadrupole_coupling_size_MHz": 28.8, "highest_NQR_line_MHz": 7.95}, "Pd2": {"Vzz_1e21_V_per_m2": -0.89, "asymmetry": 0.93, "isotope": "105Pd", "quadrupole_coupling_size_MHz": 14.2, "highest_NQR_line_MHz": 3.79}, "Pt1": {"Vzz_1e21_V_per_m2": 5.57, "asymmetry": 0.15, "Vzz_axis": "along b"}, "Pt2": {"Vzz_1e21_V_per_m2": 2.83, "asymmetry": 0.12, "Vzz_axis": "at 42° to its shortest bond (to Zn)"}, "Zn": {"Vzz_1e21_V_per_m2": -1.59, "asymmetry": 0.67, "isotope": "67Zn", "quadrupole_coupling_size_MHz": 4.7, "highest_NQR_line_MHz": 1.31}}}, "ground_state": {"method": "r²SCAN", "program": "our DFT code", "energy_above_hull_meV_per_atom": 23, "magnetic_order": "none"}, "notes_on_the_results": {"notes": ["By Löwdin's projections in our DFT code, Pt1's d orbitals hold 9.09 electrons, and dxy + dx²−y² − (dxz + dyz)/2 − dz² is −0.06, with z along the axis of Vzz; Pt2's d orbitals hold 9.15 electrons, and dxy + dx²−y² − (dxz + dyz)/2 − dz² is −0.05, with z along the axis of Vzz. These counts move charge from anions to cations, so they compare only between sites with like neighbours, and to about 0.03 electron. A positive imbalance makes Vzz more positive, but uneven p orbitals, which aren't counted, often outweigh it.", "The gradient at Pd1, Pd2, Pt1 and Pt2 is what is left of large parts that cancel. In our repeats of gradients over 0.3 × 10²¹ V/m² that passed our other checks, our DFT code's and VASP's sizes differed by over a quarter at 3 of 36 sites of Pd.", "At Pd1, Pd2 and Zn, a coarser mesh of k-points may change the gradient by up to a quarter, or by 0.04 × 10²¹ V/m² where it is small.", "We haven't compared a gradient at Pt1 and Pt2 with measurement, so the known error doesn't cover it.", "Where the asymmetry is near 1, Vzz's sign and axis say little."]}, "run_times": {"this_property": ["Our DFT code, r²SCAN single point with electric field gradients (9 atoms, 3,240 k-points): 1.9 min on 16 vCPUs (Intel Xeon).", "Our DFT code, r²SCAN single point with electric field gradients on a coarser k-mesh as a check (9 atoms, 1,617 k-points): 61 s on 4 vCPUs (Intel Xeon).", "Our DFT code, r²SCAN single point (9 atoms, 720 k-points): 23 s on 16 vCPUs (AMD EPYC).", "Together these used 40 vCPU-minutes."]}}